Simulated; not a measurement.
{"formula": "Mg8Pd2Ga", "space_group": "Cm", "property": "plasma frequency and Fermi velocity", "method": {"name": "r²SCAN", "program": "The DFT code and BoltzTraP2 26.3.1", "known_error": "In our tests on 28 metals, its plasma frequencies missed the measured ones by 13% in the median and were mostly too high, most of all in the magnets Fe and FeSn, at 1.7 and 2.6 times the measured."}, "notes": ["BoltzTraP2 interpolated the bands from 4100 irreducible k-points. The sums over the Fermi surface are at 300 K, without spin–orbit coupling. The plasma frequency is Drude's, unscreened. All electrons are taken to have one mean free path λ, which isn't calculated. Correlations that make electrons heavier are left out."], "caution": "The crystal's structure or ground state is in some doubt; see the notes after the results.", "values": {"plasma_frequency_eV": 5.08, "rms_fermi_velocity_1e5_m_per_s": 8.23, "resistivity_times_mean_free_path_1e-16_ohm_m2": 16.6, "lowest_plasma_frequency_eV": 4.26, "highest_plasma_frequency_eV": 5.5, "resistivity_times_mean_free_path_along_best_axis_1e-16_ohm_m2": 14.1, "resistivity_times_mean_free_path_along_worst_axis_1e-16_ohm_m2": 22.6}, "structure": {"cell": {"a": 15.366, "b": 4.528, "c": 6.635, "beta": 113.61}, "sites": [["Mg", "2a", 0, 0, 0], ["Mg", "2a", 0.0446, 0, 0.5623], ["Mg", "2a", 0.2034, 0, 0.0653], ["Mg", "2a", 0.3572, 0, 0.8624], ["Mg", "2a", 0.41, 0, 0.38], ["Mg", "2a", 0.6124, 0, 0.2521], ["Mg", "2a", 0.6876, 0, 0.732], ["Mg", "2a", 0.8236, 0, 0.5224], ["Pd", "2a", 0.2035, 0, 0.4756], ["Pd", "2a", 0.5269, 0, 0.8034], ["Ga", "2a", 0.8458, 0, 0.1245]], "relaxed_in": "r²SCAN", "starting_structure": "a calculated one from the Alexandria database"}, "ground_state": {"method": "r²SCAN", "program": "dft", "energy_above_hull_meV_per_atom": 23, "magnetic_order": "none"}, "notes_on_the_results": {"notes": ["The plasma frequency is 5.50 eV along b, 5.38 at 5° from c and 4.26 at 5° from the normal to the bc plane, with a root mean square of 5.08. On their own k-mesh, these sums have 0.28 states per eV and atom at the Fermi level.", "The resistivity times λ is 14.1 × 10⁻¹⁶ Ω m² along b, 15.4 at 2° from c and 22.6 at 2° from the normal to the bc plane, with a harmonic mean of 16.6.", "The remaining notes are on the crystal's structure and ground state.", "The crystal's relaxation began in space group P1 with 11 atoms in the primitive cell, and ended within 0.03 Å of the higher symmetry of space group Cm.", "Started from a learned potential's guess instead, DFT relaxes the crystal into another form, with space group C2/m and 19.13 Å³ per atom, which is 7 meV per atom lower, and which the energy above the hull doesn't count."]}, "run_times": {"this_property": ["r²SCAN single point with band energies, 9 runs (11 atoms, 240 k-points): from 21 s (bands at 182 k-points) to 73 s (bands at 1,444 k-points) on 16 vCPUs (AMD EPYC), summing to 6.0 min.", "BoltzTraP2, band interpolation and Boltzmann transport, 3 runs (11 atoms, 6 bands): from 8 s (182 irreducible k-points) to 19 s (1,444 irreducible k-points) on 4 vCPUs (AMD EPYC), summing to 37 s.", "BoltzTraP2, band interpolation and Boltzmann transport (11 atoms, 6 bands, 4,100 irreducible k-points): 50 s on 32 vCPUs (AMD EPYC).", "Together these used 2.1 vCPU-hours."]}}